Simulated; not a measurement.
{"formula": "Rh2ZnB", "space_group": "R3m", "property": "relaxed structure and formation energy", "method": {"name": "r²SCAN", "program": "dft", "known_error": "On alloys and other crystals with few anions or none in our tests, it missed measured formation enthalpies by 0.05 eV per atom and volumes by 1.5% on average. Its competing phases and elements may have used any of our builds. Put on one zero, their energies agreed within 0.13 meV per atom in nine of ten, but about one magnetic run in fifty ended in another state."}, "notes": ["A learned potential took the relaxation's first steps, and DFT finished it. No distortion of lower symmetry was looked for, except any that an order of spins or orbitals brings, so the crystal may be unstable against one.", "The hull is built from a list of measured and predicted phases of these elements, in the same method. Most of those were relaxed by a learned potential and then loosely by DFT, which in a few left the potential's cell as it was.", "In our tests the cohesive energies of 22 transition metals missed by 0.4 eV per atom on average, and a compound carries its elements' errors in proportion.", "The states at the Fermi level are averaged over about 0.1 eV.", "A label such as Rh1 counts that element's sites, in the structure's order.", "The formation energy is relative to fcc Rh, hcp Zn and α-rhombohedral B."], "values": {"formation_energy_eV_per_atom": -0.372, "energy_above_hull_meV_per_atom": 109, "cohesive_energy_eV_per_atom": 5.01, "band_gap_eV": 0.0, "states_at_fermi_level_per_eV_per_atom": 0.46, "unenhanced_sommerfeld_coefficient_mJ_per_K2_per_mol_of_atoms": 1.09, "density_g_per_cm3": 9.5, "volume_Å3_per_atom": 12.33, "magnetic_order": "none", "dimensions_of_bonding": 3, "is_polar": true, "nearest_neighbours_Å": {"Rh–B": 2.1, "Rh–Zn": 2.64}, "neighbours": {"Rh1": "3 B at 2.11 Å, 3 Zn at 2.66 Å and 9 Rh (6 at 2.95 and 3 at 3.00 Å)", "Rh2": "3 B at 2.10 Å, 3 Zn at 2.64 Å and 9 Rh (6 at 2.95 and 3 at 3.00 Å)", "Zn": "6 Rh (3 at 2.64 and 3 at 2.66 Å) and 6 Zn at 2.95 Å", "B": "6 Rh (3 at 2.10 and 3 at 2.11 Å) [BRh₆ octahedron]"}, "lowest_mixture_of_other_formulas": [{"formula": "Rh18Zn11B8", "space_group": "P4/mbm", "share_of_atoms": 0.841, "formation_energy_eV_per_atom": -0.474, "structure_is_from": "the Materials Project"}, {"formula": "Rh4B3", "space_group": "R-3m", "share_of_atoms": 0.159, "formation_energy_eV_per_atom": -0.401, "structure_is_from": "OQMD"}], "energy_above_that_mixture_meV_per_atom": 90}, "structure": {"cell": {"a": 2.953, "c": 19.593}, "sites": [["Rh", "3a", 0, 0, 0], ["Rh", "3a", 0, 0, 0.2071], ["Zn", "3a", 0, 0, 0.4374], ["B", "3a", 0, 0, 0.6034]], "relaxed_in": "r²SCAN", "before_relaxation": {"source": "a calculated one from the Alexandria database", "space_group": "R3m", "cell": {"a": 2.992, "c": 19.699}, "sites": [["Rh", "3a", 0, 0, 0], ["Rh", "3a", 0, 0, 0.2081], ["Zn", "3a", 0, 0, 0.4378], ["B", "3a", 0, 0, 0.6038]]}}, "notes_on_the_results": {"notes": ["The crystal lies 109 meV per atom above another structure of this formula, one from OQMD in space group Cmcm. That structure has a formation energy of −0.480 eV per atom and 11.8 Å³ per atom, and is listed with 8 atoms in its primitive cell. On its own mesh of k-points, that structure's gap is zero in r²SCAN.", "No lower state came from starting with parallel spins."]}, "run_times": {"relaxation_and_ground_state": ["The learned potential PET-MAD, first guess at the structure, which DFT may not use (4 atoms): 10 s on 4 vCPUs (AMD EPYC).", "r²SCAN single point, 4 runs (4 atoms): from 7 s (256 k-points, spin-polarised) to 16 s (722 k-points, spin-polarised, light settings) on 4 vCPUs (Intel Xeon), summing to 41 s.", "r²SCAN relaxation (4 atoms, 800 k-points, 6 steps): 12 s on 4 vCPUs (Intel Xeon).", "r²SCAN relaxation (4 atoms, 5,324 k-points, 5 steps): 28 s on 16 vCPUs (Intel Xeon).", "r²SCAN single point with band energies (4 atoms, 968 k-points, bands at 522 k-points): 36 s on 4 vCPUs (Intel Xeon).", "Together these used 14 vCPU-minutes."]}}